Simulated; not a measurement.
{"formula": "RbCaAlS3", "space_group": "Cmcm", "property": "refractive index and optical absorption", "method": {"name": "r²SCAN+rVV10 by independent particles, moved to HSE06's gap, without excitons, local fields, phonons or spin–orbit coupling", "program": "dft", "known_error": "In our tests on 54 crystals with direct gaps over 1.2 eV, it missed the refractive index measured below the gap by 3% on average, while Abbe numbers were about a quarter too high, and absorption near the edge was often only half the measured."}, "notes": ["The onsets share the error of HSE06's gap. In our tests on 150 semiconductors to which it gave 1 to 4 eV, HSE06 missed the measured gap by 0.3 eV on average, and was up to about 1 eV too narrow in ionic ones.", "The remaining notes are on the crystal's structure and ground state.", "The gap in r²SCAN+rVV10 is typically 20 to 30% too narrow, by our tests."], "caution": "Some of these results are doubtful; see the notes after them.", "structure": {"cell": {"a": 3.926, "b": 14.694, "c": 10.975}, "sites": [["Rb", "4c", 0, 0.2626, 0.25], ["Ca", "4a", 0, 0, 0], ["Al", "4c", 0, 0.5444, 0.25], ["S", "4c", 0, 0.9506, 0.25], ["S", "8f", 0, 0.3781, 0.5786]], "relaxed_in": "r²SCAN+rVV10", "starting_structure": "a calculated one from the Open Quantum Materials Database"}, "values": {"refractive_index_at_long_wavelengths": 1.98, "electronic_permittivity": 3.9, "refractive_index_at_589_nm": 2.03, "refractive_index_at_589_nm_by_polarisation": {"along a": 2.04, "along b": 2.0, "along c": 2.06}, "birefringence_at_long_wavelengths": 0.045, "birefringence_at_589_nm": 0.052, "abbe_number": 23, "onset_of_direct_absorption_at_1_per_μm_eV": 4.22, "onset_above_band_gap_eV": 0.6, "onset_of_direct_absorption_at_10_per_μm_eV": 5.13, "direct_absorption_at_589_nm_per_μm": 0, "efficiency_of_an_ideal_solar_cell_0.5_μm_thick_by_direct_absorption_percent": 0.2}, "ground_state": {"method": "r²SCAN+rVV10", "program": "dft", "energy_above_hull_meV_per_atom": 75, "magnetic_order": "none"}, "notes_on_the_results": {"notes": ["Every transition is moved up by 0.57 eV, which makes the least direct gap 3.62 eV, as in HSE06. That is also its band gap.", "The transition across r²SCAN+rVV10's least direct gap, at Γ, is forbidden or nearly so: its Kane energy 2|p|²/m is under 0.01 eV. The first transition at that point whose mean Kane energy is 1 eV or more lies 0.63 eV higher.", "Direct absorption that is under 1 per μm, but can still matter in a thick piece, begins at the least direct gap of 3.62 eV.", "Some polarisation reaches 1 per μm at 3.75 eV, but from 3.85 to 4.20 eV none does, and only at 4.31 eV do they all. By axis, it is first reached at 3.75 eV along a, 4.20 eV along b and 4.31 eV along c. In between, the strongest absorption falls back to 0.53 per μm, at 4.14 eV.", "Up to 11 eV, the mean ε₂, smoothed by 0.1 eV, has peaks of 7.1 at 6.4 eV and 6.5 at 7.4 eV.", "A weaker band lies below the main absorption, and the onset at 1 per μm may be either's."]}, "run_times": {"this_property": ["HSE06 single point with band energies (12 atoms, 20 k-points, bands at 3 k-points): 8 s on 16 vCPUs (Intel Xeon).", "r²SCAN+rVV10 single point with independent-particle optics (12 atoms, 81 k-points, 108 bands, k·p interpolation between the k-points): 48 s on 4 vCPUs (Intel Xeon).", "r²SCAN+rVV10 single point with independent-particle optics (12 atoms, 81 k-points, 1 k-point for the optics, 36 empty bands): 26 s on 4 vCPUs (Intel Xeon).", "Together these used 7.1 vCPU-minutes."]}}